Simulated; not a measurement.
{"formula": "Nb2O2F3", "space_group": "C2/c", "property": "effective masses", "method": {"name": "r²SCAN without spin–orbit coupling or phonons, as the bare bands' conductivity masses, averaged over each edge's carriers at 300 K", "program": "The DFT code and BoltzTraP2 26.3.1", "known_error": "We have no test on magnets, whose masses depend strongly on the functional."}, "notes": ["A carrier's mass is the harmonic mean over directions.", "The distance to the next band is the least at one k-point, among the states within 0.1 eV of the edge.", "The moments are held in their order, which a real crystal may have lost at 300 K. Another order, even of nearly the same energy, can halve or double a heavy mass.", "Values are capped at 50 mₑ. A heavier mass is only rough, and the interpolation's noise can make it far too light.", "The remaining notes are on the crystal's structure and ground state.", "r²SCAN can choose the wrong magnetic order, or give one to a crystal that really has none."], "caution": "Some of these results are doubtful; see the notes after them.", "values": {"electron_mass_mₑ": 1.6, "electron_masses_by_direction_mₑ": {"along b": 0.83, "along c": 1.6, "normal to the bc plane": "over 50"}, "electron_density_of_states_mass_mₑ": 2.3, "effective_density_of_conduction_states_at_300_K_per_cm3": 8.8e+19, "distance_to_the_next_conduction_band_of_its_spin_eV": 0.04, "hole_mass_mₑ": 1.8, "hole_masses_by_direction_mₑ": {"along c": 1.1, "along b": 1.4, "normal to the bc plane": 14}, "hole_density_of_states_mass_mₑ": 3.1, "effective_density_of_valence_states_at_300_K_per_cm3": 1.4e+20, "distance_to_the_next_valence_band_of_its_spin_eV": 0.0}, "structure": {"cell": {"a": 12.984, "b": 5.188, "c": 5.721, "beta": 110.3}, "sites": [["Nb", "8f", 0.1599, 0.2453, 0.3134], ["O", "8f", 0.2007, 0.0411, 0.6403], ["F", "4e", 0, 0.1087, 0.25], ["F", "8f", 0.103, 0.4498, 0.9705]], "relaxed_in": "r²SCAN", "starting_structure": "a measured one from the Crystallography Open Database"}, "ground_state": {"method": "r²SCAN", "program": "dft", "energy_above_hull_meV_per_atom": 0, "magnetic_order": "antiferromagnetic", "kind_of_order_is_decided_in_this_method": false}, "notes_on_the_results": {"notes": ["Electrons: 0.83 mₑ along b, 1.62 along c and 110 normal to the bc plane, with a harmonic mean of 1.63. Their density-of-states mass, with all bands and valleys, is 2.30 mₑ. At the edge's own wavevector, the next band of its spin lies 0.09 eV higher. Among the states within 0.1 eV of the edge, that vertical distance falls to about 0.04 eV.", "The gap of these bands, 0.31 eV, is well under HSE06's, 1.02, so their edges may be other states than the real ones, or have other shapes.", "The magnetic cell is twice as large as the crystal's primitive cell. That folds the bands, so the next band can be the same one, brought from another wavevector.", "The remaining notes are on the crystal's structure and ground state.", "The magnetic order is undecided, since the lowest states are too close to rank with confidence.", "The gap depends on the order: in r²SCAN and on the same k-points, another state, with a net moment of 1.0 μB per formula unit, has a gap that is 0.07 eV narrower.", "In r²SCAN, a gap as narrow as this crystal's is often half the real one, or less."]}, "run_times": {"this_property": ["r²SCAN single point with band energies, 7 runs (28 atoms, 120 k-points, spin-polarised): from 91 s (bands at 46 k-points) to 3.6 min (bands at 320 k-points) on 16 vCPUs, summing to 16 min.", "BoltzTraP2, band interpolation and Boltzmann transport (28 atoms, 12 bands, 679 irreducible k-points): 20 s on 4 vCPUs (AMD EPYC).", "Together these used 4.3 vCPU-hours."]}}